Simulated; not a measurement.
{"formula": "Rh4Sb", "space_group": "I4/m", "property": "electric field gradients and quadrupole couplings", "method": {"name": "r²SCAN", "program": "dft", "known_error": "In our tests on 74 crystals, 83 quadrupole couplings of various elements lay typically 10% from the measured ones, and within 25% four times in five, though small ones can be far off."}, "notes": ["The gradients are for atoms at rest. Vzz is the tensor's principal value of largest size. A coupling is the size of eQVzz/h, for the isotope's tabulated quadrupole moment Q (Stone, IAEA, INDC(NDS)-0833, 2021).", "Spin–orbit coupling is left out, which can move the gradients at and beside Sb. In our tests it moved some heavy elements' by next to nothing, and Bi's in Bi₂Se₃ by over half."], "caution": "Some of these results are doubtful; see the notes after them.", "values": {"sites": {"Rh": {"Vzz_1e21_V_per_m2": -3.46, "asymmetry": 0.15}, "Sb": {"Vzz_1e21_V_per_m2": 5.03, "asymmetry": 0.0, "Vzz_axis": "along c", "isotope": "121Sb", "quadrupole_coupling_size_MHz": 66.1, "highest_NQR_line_MHz": 19.8}}}, "structure": {"cell": {"a": 6.108, "c": 3.978}, "sites": [["Rh", "8h", 0.1938, 0.3955, 0], ["Sb", "2a", 0, 0, 0]], "relaxed_in": "r²SCAN", "starting_structure": "a calculated one from the Alexandria database"}, "ground_state": {"method": "r²SCAN", "program": "dft", "energy_above_hull_meV_per_atom": 60, "magnetic_order": "none"}, "notes_on_the_results": {"notes": ["By Löwdin's projections, Sb's p orbital along the axis of Vzz holds 1.07 electrons, and the two across it 1.09 each on average. These counts move charge from anions to cations, so they compare only between sites with like neighbours, and to about 0.03 electron. In our tests an imbalance of under 0.2 electron followed the gradient poorly.", "At Rh, a coarser mesh of k-points may change the gradient by up to a quarter, or by 0.04 × 10²¹ V/m² where it is small."]}, "run_times": {"this_property": ["r²SCAN single point with electric field gradients (5 atoms, 5,324 k-points): 12 s on 16 vCPUs (AMD EPYC).", "r²SCAN single point with electric field gradients (5 atoms, 2,592 k-points): 19 s on 4 vCPUs (AMD EPYC).", "r²SCAN single point (5 atoms, 1,215 k-points): 14 s on 4 vCPUs (AMD EPYC).", "Together these used 5.4 vCPU-minutes."]}}